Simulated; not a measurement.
{"property": "how strain changes a hop's barrier", "host": "zircon-type ZrSiO4", "formula": "ZrSiO4", "defect": "an interstitial In", "symbol": "In_i", "method": "Plane-wave PAW DFT, in a supercell of 180 sites with one k-point away from Γ, Gaussian smearing of 0.01 eV and no symmetry, at 0 K and without vibrations, dispersion or spin–orbit coupling. The starts are the lowest form and the highest saddle of the lowest path for long-range travel that a search with elastic bands had found in r²SCAN, without strain and with an older build. r²SCAN relaxed the atoms to 0.005 eV/Å without strain, and to 0.01 at each strain of the series. The saddle, to twice those forces, came from a minimum-mode search that tested its curvature and order once but not its ends, and was mostly followed by relaxations across that mode and our own Newton steps along it. HSE06 and PBEsol each moved the atoms again, without strain. Each method has its own lattice and elastic constants, and its cutoff's middle is 570 eV in r²SCAN, 510 eV in HSE06 and 510 eV in PBEsol. Each relaxed cell was searched for lower electronic states. A strained one starts from the unstrained structure and magnetic order, so another form may come lower under strain. Dipoles come from the stress less the perfect supercell's, averaged over the defect's own symmetry. Charged formation energies have Kumagai and Oba's correction, with r²SCAN's static permittivity and its slope in the strain. Their dipoles take the band edge's own slope, in place of the program's estimated offset. A barrier is a plain difference of energies.", "known_error": "This kind missed its check against measurements. The main methods missed five measured migration volumes, all small, by 93% of their mean size on average. Only one was in a host with a gap, germanium, where r²SCAN has the right sign but over twice the size. No saddle's anisotropy was checked. A migration volume can depend on the supercell's size, mostly in oxides and Ge. In r²SCAN a larger supercell changed 13 of 77 migration volumes by over 10% and 0.5 Å³, with a median of 19% among those. Ten of them were among the 32 in oxides, and two among the five in Ge.", "definitions": "Strain and stress are positive in tension. The conventional cell's a lies along x and its b in the plane of x and y, and tensors are listed as xx, yy, zz, yz, xz and xy. The elastic dipole is minus the formation energy's slope in the strain, with the atoms' chemical potentials fixed. The relaxation volume is that energy's slope in the pressure, where 1 Å³ is 6.24 meV/GPa. It's the crystal's change of volume at a fixed number of sites. An atom's listed neighbours are only its nearest, and may leave out bonds that are over about a tenth longer. A charged defect's values depend on where its electrons go, and have the Fermi level tied to the valence band's top unless they name the conduction band. Where a strain splits either edge, dipoles and slopes take its mean. The barrier is the saddle's energy over the lowest form's, which needn't lie beside it, and leaves out the defect's formation. The migration dipole is the saddle's less the mean over the lowest form's orientations, and a positive migration volume means that pressure raises the barrier. Under biaxial strain the crystal is a film on the named plane with a free face, and under uniaxial stress a bar along the named direction with free sides, both by linear elasticity.", "notes": ["The search for this path had a higher r²SCAN barrier in a larger supercell, so the barrier here, and any rate from it, probably depends on the cell's size.", "Another form lay within 0.15 eV of the lowest, and could fall below it under strain.", "This charge needn't be the stable one at a given Fermi level.", "Without strain, one such path runs only along one line, or any equivalent one, and the search found none as low that spreads further."], "host_crystal": {"space_group": "I4_1/amd", "a_b_c_Å": {"r²SCAN": [6.623, 6.623, 5.988], "HSE06": [6.616, 6.616, 5.966], "PBEsol": [6.616, 6.616, 5.976]}, "volume_per_atom_Å3": {"r²SCAN": 10.94, "HSE06": 10.88, "PBEsol": 10.9}, "bulk_modulus_GPa": {"r²SCAN": 223, "HSE06": 223, "PBEsol": 217}, "elastic_constants_in_r²SCAN_GPa": {"C11": 417, "C12": 66, "C13": 154, "C33": 480, "C44": 110, "C66": 49}, "band_gap_eV": {"r²SCAN": 5.24, "HSE06": 6.49, "PBEsol": 4.7}, "gap_under_pressure_meV_per_GPa": {"r²SCAN": 27.6, "HSE06": 27.5, "PBEsol": 25.8}}, "lowest_form": {"charge": 3, "net_spin_μB": 0, "structure_in_r²SCAN": {"point_group_within_0.1_Å": "2", "in_words": "One In lies between the sites, with 2 O at 1.92 Å and 2 O at 2.21 Å. One Si lies between the sites, with 4 O at 1.59 to 1.69 Å. A site of Si, which in the perfect crystal has 4 neighbours at a mean 1.62 Å, is empty, with 2 O at 1.69 Å and 2 O at 1.96 to 1.97 Å from its middle. The host's other largest moves are O by 0.46 Å, O by 0.46 Å, O by 0.43 Å and O by 0.42 Å.", "nearest_atoms_Å": ["In -1.09 1.07 0.01", "Si 1.19 -1.18 -0.01", "O 1.15 -0.06 -1.13", "O 0.06 -1.14 1.11", "O 2.79 -1.10 0.51", "O 1.11 -2.78 -0.52", "O 0.21 1.47 1.36", "O -1.48 -0.20 -1.38", "O -1.28 3.23 -0.43", "O -3.25 1.28 0.41"]}, "Bader_charges_and_volumes_in_r²SCAN": "In +1.91 e and 11.9 Å³; Si +3.31 e and 2.7 Å³; the perfect host's O -1.52 e and 13.3 Å³; the perfect host's Si +3.32 e and 2.8 Å³; the perfect host's Zr +2.77 e and 9.6 Å³", "elastic_dipole_eV": {"r²SCAN": [23.5, 23.5, 33.2, 3.3, 3.3, 2.8], "HSE06": [23.3, 23.3, 35.1, 3.2, 3.2, 2.8], "PBEsol": [21.2, 21.2, 32.1, 3.0, 3.0, 2.9]}, "relaxation_volume_Å3": {"r²SCAN": 18.3, "HSE06": 18.4, "PBEsol": 17.4}, "relaxation_volume_with_the_Fermi_level_at_the_conduction_band_Å3": {"r²SCAN": 31.6, "HSE06": 31.6, "PBEsol": 29.8}}, "saddle": {"charge": 3, "net_spin_μB": 0, "structure_in_r²SCAN": {"point_group_within_0.1_Å": "2", "in_words": "One In lies between the sites, with 4 O at 2.02 to 2.07 Å, 2 O at 2.40 to 2.41 Å, 1 Si at 2.63 Å and 1 Zr at 2.79 Å. The host's other largest moves are Zr by 0.42 Å and Si by 0.31 Å.", "nearest_atoms_Å": ["In 0.00 0.00 0.00", "O 1.90 0.49 0.46", "O -0.48 -1.91 -0.45", "O -0.48 1.77 -0.95", "O -1.77 0.47 0.96", "O 1.54 -0.47 -1.78", "O 0.47 -1.54 1.79", "Si -1.86 1.85 0.01", "Zr 1.97 -1.97 0.01"]}, "Bader_charges_and_volumes_in_r²SCAN": "In +1.89 e and 10.6 Å³", "elastic_dipole_eV": {"r²SCAN": [29.0, 29.0, 13.0, 1.4, 1.4, 1.0], "HSE06": [28.9, 28.9, 14.1, 1.5, 1.5, 1.1], "PBEsol": [26.4, 26.4, 14.2, 1.5, 1.5, 0.8]}, "relaxation_volume_Å3": {"r²SCAN": 18.4, "HSE06": 18.6, "PBEsol": 17.6}, "relaxation_volume_with_the_Fermi_level_at_the_conduction_band_Å3": {"r²SCAN": 31.6, "HSE06": 31.9, "PBEsol": 30.0}}, "hop": {"largest_moves_between_its_ends": "In by (0.1, 0.1, 1.5) Å", "barrier_eV": {"r²SCAN": 0.21, "HSE06": 0.25, "PBEsol": 0.21}, "migration_dipole_eV": {"r²SCAN": [5.4, 5.4, -20.3, 1.4, 1.4, 1.0], "HSE06": [5.5, 5.5, -21.1, 1.5, 1.5, 1.1], "PBEsol": [5.1, 5.1, -18.0, 1.5, 1.5, 0.8]}, "migration_volume_Å3": {"r²SCAN": 0.0, "HSE06": 0.1, "PBEsol": 0.1}, "slopes_of_the_barrier": {"meV_per_%_of_biaxial_strain": {"(0 0 1)": {"r²SCAN": -238, "HSE06": -244, "PBEsol": -218}}, "meV_per_%_of_strain_under_uniaxial_stress": {"[1 0 0]": {"r²SCAN": -114, "HSE06": -117, "PBEsol": -103}}}, "classical_rates_with_an_assumed_prefactor_of_1e13_per_s": {"at_400_°C": {"log10_of_hops_per_s": {"r²SCAN": 11.4, "HSE06": 11.1, "PBEsol": 11.4}, "factor_at_1_GPa_of_pressure": {"r²SCAN": 1.0, "HSE06": 0.98, "PBEsol": 0.99}, "range_of_the_methods_in_decades": 0.3}}}, "agreement_of_the_methods": "Each of the defect's volumes and slopes has 3 methods. Of the 6 that aren't close to zero, they agree on every sign, and their range is a median 6% of the largest size.", "series_in_r²SCAN": {"hydrostatic_pressure": {"volume_change_%": [-1.5, 0.0, 1.5], "pressure_GPa": [3.48, 0.0, -3.21], "lowest_form": {"mean_distance_from_In_to_its_2_nearest_O_Å": [1.918, 1.921, 1.925]}, "saddle": {"mean_distance_from_In_to_its_4_nearest_O_Å": [2.04, 2.044, 2.049]}, "barrier_eV": [0.21, 0.209, 0.21]}, "biaxial_strain_on_(0 0 1)": {"strain_%": [-2.0, -1.0, 0.0, 1.0, 2.0], "stress_GPa": [-8.51, -4.05, 0.0, 3.64, 6.89], "volume_change_per_unit_strain": 1.36, "lowest_form": {"mean_distance_from_In_to_its_2_nearest_O_Å": [1.915, 1.918, 1.921, 1.926, 1.933]}, "saddle": {"mean_distance_from_In_to_its_4_nearest_O_Å": [2.031, 2.037, 2.044, 2.053, 2.065]}, "barrier_eV": [0.658, 0.44, 0.209, null, null], "notes": ["Where the barrier is null for no other reason, the saddle's structure has come level with the lowest form or below it, so the hop has changed."]}, "uniaxial_stress_along_[1 0 0]": {"strain_%": [-1.0, 0.0, 1.0], "stress_GPa": [-3.81, 0.0, 3.53], "volume_change_per_unit_strain": 0.65, "lowest_form": {"mean_distance_from_In_to_its_2_nearest_O_Å": [1.921, 1.921, 1.926]}, "saddle": {"mean_distance_from_In_to_its_4_nearest_O_Å": [2.041, 2.044, 2.049]}, "barrier_eV": [0.319, 0.209, 0.094]}}, "run_times": ["r²SCAN relaxation and search for lower states of the perfect supercell, in the DFT code (180 atoms): 416 s on 8 vCPUs (AMD EPYC).", "r²SCAN relaxation and search for lower states, in the DFT code (181 atoms): 390 s on 8 vCPUs (AMD EPYC 9755).", "r²SCAN relaxations and searches for lower states under strain of the perfect supercell, in the DFT code, 3 runs (180 atoms): 619 to 976 s each on 8 vCPUs (AMD EPYC).", "r²SCAN relaxations and searches for lower states under strain, in the DFT code (181 atoms): 2,602 s on 8 vCPUs (AMD EPYC 9755).", "r²SCAN saddle search and search for lower states, in the DFT code (181 atoms): 1,045 s on 8 vCPUs (AMD EPYC 9755).", "r²SCAN saddle searches and searches for lower states under strain, in the DFT code (181 atoms): 2,581 s on 8 vCPUs (AMD EPYC 9755).", "HSE06 relaxation and search for lower states of the perfect supercell, in the DFT code (180 atoms): 40 s on one H100.", "HSE06 relaxation and search for lower states, in the DFT code (181 atoms): 55 s on one H100.", "HSE06 saddle search and search for lower states, in the DFT code (181 atoms): 39 s on one H100.", "PBEsol relaxation and search for lower states of the perfect supercell, in the DFT code (180 atoms): 130 s on 8 vCPUs (AMD EPYC).", "PBEsol relaxation and search for lower states, in the DFT code (181 atoms): 168 s on 8 vCPUs (AMD EPYC 9755).", "PBEsol saddle search and search for lower states, in the DFT code (181 atoms): 143 s on 8 vCPUs (Intel Xeon)."]}